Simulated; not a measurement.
{"step": "TaCl* → Ta* + Cl*", "covered_by": "Si*, 24 in the cell, or 15.7 a nm²", "face": "TaSi₂(10-12)", "about": "Part of a network of reactions for the thermal atomic layer deposition of TaSi2 on itself. The slab was cut from the crystal at rev-vdW-DF2's lattice (a = 4.800, c = 6.586 Å), and is 7.6 Å thick, with its lowest 52% of atoms held and Si outermost. In rev-vdW-DF2 it had the lowest surface energy of 24 endings of 6 low-index faces that aren't polar, each in its smallest cell, at chemical potentials midway between those of the film's equilibria with its two neighbouring solids. In rev-vdW-DF2's tests of this slab with Cl, CO and an adatom, a finer k-mesh than the energies' moved an energy of adsorption by up to 0.009 eV (0.6%), a wider cell (where the site was the same) by 0.01 eV (0.7%), and more held layers by 0.06 eV (3.8%), where the percentages are of those energies' mean size.", "method": "Plane-wave PAW DFT in our DFT code. rev-vdW-DF2 made the structures and vibrations, from starts that learned potentials proposed, and r²SCAN+rVV10, optB88-vdW and RPBE are single points on those structures. optB88-vdW is close kin to rev-vdW-DF2, so their agreement shows little. RPBE has no dispersion, so it binds large fragments too weakly, to the slab and to each other. A star marks what is adsorbed. Energies are electronic, with no zero-point energy unless they say so. PET-MAD ran with D3 dispersion. The slab is Ta27Si60, with its lowest 45 atoms held, in a cell of 1.53 nm² by 25 Å, with a dipole correction. Its k-mesh is 2×2 shifted for structures and 3×3 shifted for energies, which are extrapolated from a Gaussian smearing of 0.2 eV. Each energy had a search for lower electronic states. rev-vdW-DF2's also tested for a magnet, and the other methods have spin only where it found one. In a bond or a structure the slab's atoms are marked (s) and the layer's (l), and z is from the slab's highest atom under the layer alone. Atoms count as bonded within 1.22 times the sum of their covalent radii plus 0.1 Å, and hollows of different stacking aren't told apart. Wavenumbers are with the slab held still, so by the reduced mass the stretch of a bond to one of its atoms is too low, by up to about half where that atom is much the lighter. The layer is held still too, so the stretch of a heavy atom's bond to one of its light atoms can be several times too low. The layer serves as the surface. Its atoms stay near their places in the lowest arrangement found in which all touch the slab, and none of the slab's moves by over about 1.8 Å. Each energy is taken against that layer alone. Whatever the equation names is added to the whole layer. Whether such a layer would form, or last at a process's temperature, isn't tested here. Each reactant and product is at its lowest found, in a cell of its own with the whole layer.", "the_layer_alone_in_rev-vdW-DF2": {"copies_by_their_bonds": {"Si to 1 Si": 7, "Si to 1 Si and 1 Ta": 4, "Si to 2 Si and 1 Ta": 4, "Si to 3 Si and 1 Ta": 3, "no bond to the slab": 2, "Si to 1 Si and 2 Ta": 2, "Si to 3 Si and 2 Ta": 1, "Si to 2 Si and 2 Ta": 1}, "contacts_of_bonding_length_between_copies": {"Si–Si": 36}, "it_rebuilds_the_face": "It moves atoms of the slab by up to about 1.6 Å."}, "search": "The learned potential PET-MAD began 18 scans and 40 guesses with the bonds half made, and refined the lowest. DFT tried 2 of its lowest paths, and a lower one may exist. Moves between sites are taken to be faster than the step.", "known_errors": ["Against 15 barriers of small molecules on Ru, Rh, Ir and NiAl, derived from measurements (three are those of functionals that match molecular beams, one of them RPBE), the mean absolute error was 0.41 eV (46% of the mean size) in rev-vdW-DF2, 0.50 (55%) in r²SCAN+rVV10, 0.35 (39%) in optB88-vdW and 0.16 (18%) in RPBE. On average rev-vdW-DF2 put the 7 from the gas 0.56 eV (77%) too low, the 5 splittings on the surface 0.29 eV (31%) too low and the 3 recombinations 0.28 eV (22%) too high. In rev-vdW-DF2, 29 differences between them of over 0.2 eV (0.87 on average) were 58% off, and 86% had the right sign. So rev-vdW-DF2 missed our pass mark (0.2 eV and 25%, with differences under 50% off and 85% right in sign). RPBE met it. Trends between faces are barely tested. No measured case had a halogen, a precursor or a large ligand, or was on Mo or a silicide.", "In all 26 whole reactions that were checked against tabulated enthalpies (of metal halides, carbonyls and RuO₄), all four methods put the way from the gaseous precursor to the film too far uphill, by a mean 1.6 to 1.9 eV a molecule (47% to 57% of the mean size). Their spread doesn't show this error, and how it's shared among the steps is unknown.", "That check is of clean faces. Among spectators only two values were checked, water's binding among O on Ru and CO's barrier to burning among O on Rh (with 0.44 of a layer, against the measured 0.5), and the mean absolute error was 0.18 eV (20% of the mean size) in rev-vdW-DF2, 0.33 (37%) in r²SCAN+rVV10, 0.18 (21%) in optB88-vdW and 0.27 (30%) in RPBE. These are too few for a pass.", "A lower arrangement may exist. A fragment that is no step's reactant has seldom had such a start.", "Of 161 random states and tops on covered faces, a search twice as long from another seed found one lower by over 0.1 eV for 29 (18%), by 1.12 eV at most, and only a higher one for 25. It found one for 1 of the 2 that had none.", "In 14 random cases with no spin in the narrower cells, VASP's r²SCAN+rVV10 gave the saddles' heights over their two ends within 0.008 eV of this program's on average (1.0% of their mean size), and 0.04 eV at worst."], "outcome": "On the lowest proposed path DFT couldn't converge this step's saddle, so the barrier is only an estimate, which may be too high or too low. The top is no stationary point: DFT relaxed it with its reacting coordinates held where PET-MAD's path was highest, and with springs on any other bond within the adsorbate that was about to part. ", "top_above_the_reactants_eV": {"clean": {"rev-vdW-DF2": 1.61, "r²SCAN+rVV10": 1.75, "optB88-vdW": 1.62, "RPBE": 1.8}}, "top_above_the_products_eV": {"clean": {"rev-vdW-DF2": 0.36, "r²SCAN+rVV10": 0.44, "optB88-vdW": 0.33, "RPBE": 0.34}}, "reaction_energy_eV": {"covered": {"rev-vdW-DF2": 0.82, "r²SCAN+rVV10": 0.86, "optB88-vdW": 0.74, "RPBE": 0.77, "range": "0.12 eV, 15% of their mean size (0.12 eV without RPBE)", "signs": "agree"}, "clean": {"rev-vdW-DF2": 1.25, "r²SCAN+rVV10": 1.31, "optB88-vdW": 1.29, "RPBE": 1.46}}, "in_rev-vdW-DF2": {"apart": {"TaCl*": "Ta to 7 Si and 1 Ta", "Ta*": "Ta to 7 Si and 1 Ta", "Cl*": "Cl to 1 Si"}, "at_the_top": {"bonds_to_the_slab_Å": {"Ta1–Si(l)": [2.49, 2.51, 2.6, 2.62, 2.65], "Ta1–Si(s)": [2.59, 2.67], "Ta1–Ta(s)": [3.06], "Cl2–Si(l)": [2.15]}, "bader_charge_e": 0.11, "bader_charges_e": {"Ta1": 0.81, "Cl2": -0.7}, "work_function_eV": {"the_layer_alone": 4.69, "with_it": 4.67}, "wavenumbers_cm-1": "53i 63 136 144 178 281"}}, "notes": ["Where a top lies below the reactants or the products, the barrier is only the rise to the higher of those."], "doubts": ["Some of these results are doubtful; see the notes after them."], "notes_on_the_results": {"doubts": ["In rev-vdW-DF2 1 of 5 starts of TaCl* didn't stay as they were. The lowest of those moved an atom of the surface by 1.7 Å, 0.72 eV above the given state.", "Ta* moves an atom of the slab or the layer by 1.49 Å, so it doesn't simply lie on the face as that was cut.", "In rev-vdW-DF2 1 of 4 starts of Ta* didn't stay as they were. The lowest of those moved an atom of the surface by 1.8 Å, 0.09 eV above the given state.", "Cl* moves an atom of the slab or the layer by 0.78 Å, so it doesn't simply lie on the face as that was cut.", "In rev-vdW-DF2 1 of 5 starts of Cl* didn't stay as they were. The lowest of those left the surface or changed its bonds, 0.34 eV above the given state.", "The top moves distant atoms of the slab or the layer by up to 1.59 Å, so its energy may include a change of the face itself.", "The layer itself may not last. In rev-vdW-DF2 a structure of it in which a copy rose out of contact with the slab lay 0.34 eV lower, and was set aside."]}, "run_times": ["a search for a fragment's layers with the learned potential PET-MAD (120 atoms): 3,167 s on 16 vCPUs (AMD EPYC).", "anneals by molecular dynamics, and relaxations with a learned potential, and not DFT (111 atoms): 125 s on one shared H100.", "relaxations with a learned potential, and not DFT (111 atoms): 2 s on one shared H100.", "rev-vdW-DF2 relaxation of a slab in our DFT code, 5 runs (111 atoms): 98 to 193 s each on 16 vCPUs (AMD EPYC).", "rev-vdW-DF2 single point on a slab in our DFT code, with a search for lower electronic states, 4 runs (111 to 113 atoms): 102 to 619 s each on 16 vCPUs (AMD EPYC, Intel Xeon).", "a search for a fragment's poses with the learned potential PET-MAD (113 atoms): 291 s on 16 vCPUs (AMD EPYC).", "a search for a step's saddles with the learned potential PET-MAD, 2 runs (113 atoms): 751 to 989 s each on 16 vCPUs (AMD EPYC, Intel Xeon).", "rev-vdW-DF2 search for a saddle and its ends in our DFT code, with the learned potential PET-MAD choosing the steps (113 atoms): 12,425 s on 16 vCPUs (Intel Xeon).", "r²SCAN+rVV10 single point on a slab in our DFT code, with a search for lower electronic states, 2 runs (111 to 113 atoms): 198 to 405 s each on 16 vCPUs (AMD EPYC, Intel Xeon).", "optB88-vdW single point on a slab in our DFT code, with a search for lower electronic states, 2 runs (111 to 113 atoms): 78 to 116 s each on 16 vCPUs (AMD EPYC, Intel Xeon).", "RPBE single point on a slab in our DFT code, with a search for lower electronic states, 2 runs (111 to 113 atoms): 93 to 139 s each on 16 vCPUs (Intel Xeon).", "rev-vdW-DF2 force constants of an adsorbate by finite differences in our DFT code (113 atoms): 562 s on 16 vCPUs (Intel Xeon)."]}